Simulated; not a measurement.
{"material": "amorphous Ga₈₃Zr₁₇ oxide", "nominal_atomic_percent": {"Ga": 32.11, "O": 61.32, "Zr": 6.58}, "how_its_cells_were_made": "The learned potential PET-MAD-S 1.6 cooled 6 melts of about 100 atoms (starting temperature 2800 to 3200 K) at 61 to 71 K/ps, with its pressure corrected to DFT's, to 45% of their starting temperature, and then to 300 K in a few ps. VASP, in r²SCAN+rVV10 without spin, then relaxed each glass's atoms and volume at 0 K. Springs kept the hot anions from pairing. So fast a quench leaves more disorder than a real glass has, and the composition may really crystallise or unmix.", "cell": "Number 1 of 6. One cell's values scatter about the glass's.", "atoms_in_the_cell": {"Ga": 32, "O": 62, "Zr": 7}, "structure": {"method": "A learned potential's quench, last relaxed in r²SCAN+rVV10 by our DFT code.", "cubic_cell_side_angstrom": 10.786, "positions_angstrom": {"Ga": [[8.38, 3.71, 0.98], [3.72, 4.4, 7.05], [6.96, 9.35, 9.54], [3.41, 5.94, 9.8], [3.17, 1.46, 6.93], [1.42, 4.09, 0.37], [0.71, 10.21, 0.18], [8.68, 0.64, 0.95], [1.11, 2.08, 9.08], [5.77, 5.13, 1.77], [4.18, 3.86, 4.1], [6.18, 2.04, 2.72], [6.63, 1.63, 10.06], [3.23, 9.44, 6.2], [6.73, 3.74, 5.68], [8.14, 10.39, 3.77], [9.69, 1.83, 5.7], [0.31, 3.12, 2.97], [0.72, 7.25, 10.7], [1.26, 3.57, 5.67], [10.15, 8.54, 2.28], [5.48, 6.91, 6.43], [5.19, 7.81, 0.37], [0.75, 0.05, 4.33], [8.91, 4.74, 6.68], [5.0, 10.61, 4.35], [4.16, 2.81, 9.81], [8.59, 7.76, 7.35], [0.55, 5.19, 8.27], [4.47, 7.26, 3.61], [1.02, 6.11, 3.03], [8.2, 6.76, 0.62]], "O": [[7.85, 2.14, 5.76], [5.96, 3.43, 9.69], [4.96, 0.63, 2.74], [5.19, 9.43, 9.99], [0.52, 2.04, 4.53], [4.96, 1.54, 0.23], [4.0, 2.77, 7.93], [9.54, 0.6, 7.18], [3.14, 4.26, 10.5], [3.88, 3.06, 2.48], [8.37, 8.81, 2.89], [7.45, 10.69, 10.62], [6.66, 3.53, 1.74], [9.72, 5.94, 7.76], [5.27, 5.87, 0.15], [7.52, 9.32, 7.83], [9.73, 7.67, 0.44], [10.08, 6.79, 3.16], [3.12, 3.17, 5.48], [7.36, 4.1, 7.49], [9.55, 3.71, 2.31], [8.68, 7.87, 5.57], [3.86, 9.1, 4.36], [8.13, 5.11, 10.53], [7.25, 6.28, 2.13], [10.15, 10.46, 1.38], [2.5, 7.15, 3.43], [0.64, 9.2, 3.51], [9.63, 0.24, 4.59], [10.25, 3.53, 6.36], [6.98, 7.69, 10.38], [4.58, 8.27, 2.03], [1.32, 2.62, 1.51], [6.94, 6.74, 7.62], [1.12, 4.51, 3.96], [2.62, 10.3, 0.74], [1.42, 10.06, 5.94], [0.45, 3.75, 9.54], [1.21, 9.01, 9.59], [4.52, 5.53, 8.39], [2.61, 1.72, 10.12], [3.45, 7.67, 10.35], [4.19, 0.34, 5.92], [5.08, 4.99, 5.9], [4.1, 8.02, 6.97], [4.63, 5.44, 3.16], [5.77, 2.89, 4.36], [1.51, 6.28, 9.37], [1.04, 5.69, 1.17], [1.1, 8.4, 1.29], [1.86, 4.82, 7.0], [6.73, 10.42, 4.99], [8.01, 5.05, 5.06], [1.39, 1.88, 7.25], [2.82, 10.48, 7.96], [0.17, 0.58, 9.57], [8.37, 2.2, 10.75], [10.09, 8.62, 7.92], [2.28, 0.37, 3.15], [7.75, 0.98, 2.55], [6.02, 7.31, 4.67], [6.44, 1.04, 8.31]], "Zr": [[8.13, 6.89, 4.03], [3.27, 9.62, 9.68], [2.52, 9.13, 2.61], [7.48, 0.38, 6.87], [3.22, 1.48, 1.57], [6.57, 5.21, 9.08], [0.36, 10.16, 7.78]]}}, "density": {"method": "The volume that VASP's r²SCAN+rVV10 gave after the learned potential's quench.", "known_error": "It was 4% from the measured density (root mean square) in 45 oxide glasses and dense films.", "g_per_cm3": 5.11}, "thermal_conductivity": {"method": "Calculated by the harmonic theory of Allen and Feldman, in r²SCAN+rVV10 without spin, by our plane-wave PAW DFT code. That relaxed the cell's atoms again at its volume, to 0.003 eV/Å, and found its force constants by perturbation theory, at 500 eV and Γ. They were interpolated to 4×4×4 wavevectors, with the long-ranged forces of the Born charges. A mode's diffusivity sums its couplings to the others by the heat flux, and we gave that sum's delta function a Gaussian's standard deviation of 1.1 meV, which is four spacings of the lower half of the modes. The modes have Bose–Einstein statistics, and the structure is frozen at every temperature. Anharmonicity, the long free paths of sound waves, any electrons' heat and a film's interfaces are left out.", "known_error": "It usually reads low, and it failed its check on films. For about 55 bulk oxide glasses at room temperature, it gave a median 0.8 of the measured value, and 0.65 to 1.1 for eight in ten. About a quarter of those were measured as diffusivities, which we multiplied by our own heat capacities. For 19 oxide and nitride films the median was 0.8 too, but that range was 0.5 to 1.6, and it predicted the changes between one laboratory's films no better than assuming none. In–Zn and In–Ga–Zn oxides read 0.45 to 0.75, and no oxide of Hf or Zr could be checked. Other temperatures are nearly unchecked, and the cold values can be much lower still, as Si₃N₄'s was at 100 K.", "cautions": ["Some of these results are doubtful; see the notes after them."], "at_300_k_w_per_m_k": 0.894, "along_x_y_and_z_at_300_k_w_per_m_k": [0.847, 0.957, 0.878], "by_temperature_w_per_m_k": {"100 K": 0.478, "150 K": 0.643, "200 K": 0.757, "250 K": 0.837, "300 K": 0.894, "400 K": 0.965, "500 K": 1.0, "600 K": 1.03}, "notes_on_the_results": {"cautions": ["In this cell, some interpolated modes away from Γ are imaginary, and are left out."]}}, "dielectric_response": {"method": "Perturbation theory in r²SCAN+rVV10 by our DFT code, on a shifted 2×2×2 mesh, with the ions' part from the harmonic modes at Γ. One soft mode can dominate that part in a cell.", "known_error": "These weren't themselves checked against measurements. In 356 oxide cells both constants were a median 2% above those of a method in VASP, whose static constant erred by about 25% against measured oxides. That one was 1.6 to 1.8 times too high for five of nine films with much La or Zr, and only 0.4 to 0.6 of the four highest measured constants, those of Nb₂O₅, SrTa₂O₆, LaLuO₃ and a bismuth borate.", "electronic_dielectric_constant": 3.67, "static_dielectric_constant": 16.5, "mean_born_charges_e": {"Ga": 3.0, "O": -2.1, "Zr": 4.87}}, "run_times": ["r²SCAN+rVV10 relaxation, perturbation theory with a field and Allen–Feldman sums in our DFT code (101 atoms): 629 s on 16 vCPUs (AMD EPYC)."]}